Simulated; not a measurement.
{"formula": "Sc6NiRu5", "space_group": "Immm", "property": "optical response and colour of a metal", "method": {"name": "r²SCAN", "program": "dft", "known_error": "In our tests on 21 metals, its reflectance near 633 nm missed the measured one by 4 percentage points in the median, but by 19 to 28 in copper, TiN and AuAl₂, and in an earlier test by 38 in VN."}, "notes": ["The spectrum is that of independent particles, without local fields or spin–orbit coupling. The free electrons' damping isn't calculated, but taken as 0.1 eV. The transitions between bands are smeared by 0.1 eV, and their lifetimes, which would smooth peaks and dips, are left out.", "A reflectance is a flat surface's at normal incidence, and the colour is that of its mirror reflection in daylight. They and ε are means over polarisations. The film is free-standing and has that mean ε, and the sunlight is AM1.5G. The sphere is far smaller than the wavelength, and a value for a range is a mean over photon energy. The dip is the lowest clear local minimum from 390 to 750 nm, and its place is only rough.", "The lowest plasmon is taken as the first energy at which ε₁ rises through zero with an ε₂ under 2, or under 5 if that zero is sharp. The strongest peak of energy loss can lie far higher. Over 8 eV ε₁ often grazes zero, so the plasmon can be many eV wide, and another zero could have counted. Its energy hasn't been tested against measurement."], "structure": {"cell": {"a": 4.505, "b": 6.379, "c": 13.494}, "sites": [["Sc", "4g", 0, 0.253, 0], ["Sc", "8l", 0, 0.2482, 0.3323], ["Ni", "2b", 0, 0.5, 0.5], ["Ru", "2c", 0.5, 0.5, 0], ["Ru", "4i", 0, 0, 0.164], ["Ru", "4j", 0.5, 0, 0.3334]], "relaxed_in": "r²SCAN", "starting_structure": "a calculated one from the Alexandria database"}, "values": {"unscreened_plasma_energy_of_free_electrons_eV": 5.95, "least_unscreened_plasma_energy_over_polarisations_eV": 5.58, "polarisation_of_plasmon_and_onset": "along b", "lowest_plasmon_eV": 11.12, "interband_onset_eV": null, "reflectance_percent": {"450 nm": 38, "550 nm": 42, "633 nm": 39, "650 nm": 40}, "permittivity_at_633_nm": {"ε1": 2.3, "ε2": 10}, "dip_in_reflectance": {"wavelength_nm": 450, "reflectance_percent": 38}, "interband_ε2": {"0.5 eV": 51, "0.75 eV": 20, "1 eV": 11, "1.25 eV": 9.9, "1.5 eV": 9.8, "2 eV": 10, "3 eV": 12, "5 eV": 13}, "colour_CIELAB": {"L*": 70, "a*": -4, "b*": 3, "C*": 5}, "sunlight_absorbed_by_an_opaque_piece_percent": 42, "daylight_through_a_10_nm_film_percent": 35, "width_of_hyperbolic_range_eV": 0.0, "absorption_of_a_small_sphere_in_water_um2_per_um3": {"400 to 700 nm": 15, "700 to 1350 nm": 8.9}, "mean_interband_ε2_from_800_to_2500_nm": 17}, "ground_state": {"method": "r²SCAN", "program": "dft", "energy_above_hull_meV_per_atom": 0, "magnetic_order": "none"}, "notes_on_the_results": {"notes": ["The free electrons' plasma energy is 5.95 eV (5.6 along a, 6.4 along b and 5.8 along c). The plasmon is given for light polarised along b, where the crystal conducts best. That polarisation's ε₁ first rises through zero at 1.78 eV, but with an ε₂ of 9.1 that is too damped to count as a plasmon. The lowest zero that is sharp, or has little loss, is the plasmon at 11.12 eV.", "Up to 8 eV, the mean ε₂ of the transitions between bands has a local peak of 21 at 4.0 eV. For light polarised along b, the ε₂ of the transitions between bands is already over 1 at 0.3 eV, the lowest energy that is looked at, so no onset is given. A clear window, in which it stays under 1 just above the plasmon, is looked for only where the plasmon lies under 5 eV.", "Between 0.5 and 5 eV, a small sphere of it in water absorbs with its most prominent peak at 1.72 eV, where its cross-section for each volume is 18 μm² per μm³ and ε is −1.3 + 8.8i for the polarisation that absorbs most. By 5 eV that cross-section has risen further, to 40. The sphere's plasmon needs ε₁ near −3.5 and a small ε₂.", "From 1.79 eV to 1.85 eV, ε₁ is negative for one polarisation and positive for another. But to count as hyperbolic it has to be larger in size than ε₂ in both, and no such range is 0.05 eV wide. Within that stretch it comes nearest at 1.82 eV, where ε is −0.67 + 10i along a, 0.71 + 9.3i along b and −0.39 + 10i along c."]}, "run_times": {"this_property": ["r²SCAN single point with independent-particle optics (12 atoms, 320 k-points, 160-point k-mesh for the optics, 203 bands, k·p interpolation between the k-points): 3.7 min on 4 vCPUs (AMD EPYC)."]}}